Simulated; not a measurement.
{"formula": "Ag3Sc3TiS8", "space_group": "R-3m", "property": "band gap under pressure", "method": {"name": "r²SCAN, from cells of slightly less and more volume with the shape and atoms relaxed, at 0 K", "program": "dft", "known_error": "In our tests of r²SCAN on nine mostly stiff crystals without moments, the gap's dE/d ln V was on average 1.0 eV from the measured one and its dE/dP 7 meV per GPa, though a soft crystal's error per GPa can be many times that."}, "notes": ["The remaining notes are on the crystal's structure and ground state.", "r²SCAN puts Cu's and Ag's filled d levels too high, so such a compound's gap is typically 0.6 to 1.1 eV too narrow, and can close."], "values": {"gap_slope_with_pressure_meV_per_GPa": -34.9, "gap_slope_with_log_volume_eV": 2.34, "least_direct_gap_slope_with_log_volume_eV": 2.44, "hydrostatic_bulk_modulus_GPa": 67.0}, "structure": {"cell": {"a": 7.387, "c": 19.266}, "sites": [["Ag", "9d", 0.5, 0, 0.5], ["Sc", "9e", 0.5, 0, 0], ["Ti", "3a", 0, 0, 0], ["S", "6c", 0, 0, 0.258], ["S", "18h", 0.1595, 0.8405, 0.0722]], "relaxed_in": "r²SCAN", "starting_structure": "a calculated one from the Alexandria database"}, "ground_state": {"method": "r²SCAN", "program": "dft", "energy_above_hull_meV_per_atom": 42, "band_gap_eV": 0.92, "magnetic_order": "none"}, "notes_on_the_results": {"notes": ["With 2% less and more volume (steps of 0.02 in ln V), and the shape and atoms relaxed, the pressure changes by +1.41 and −1.27 GPa, which is a bulk modulus of 67.0 GPa. Each 1% of volume changes a by 0.25% and c by 0.50%.", "The r²SCAN gap changes by −49 meV when squeezed and by +45 meV when stretched, so dE/d ln V is 2.34 eV and dE/dP is −34.9 meV per GPa.", "The least direct gap changes by −52 meV when squeezed and by +46 meV when stretched, so its dE/d ln V is 2.44 eV and its dE/dP is −36.5 meV per GPa."]}, "run_times": {"this_property": ["r²SCAN relaxation in a fixed cell, 5 runs (15 atoms, 5×5×5 k-mesh): from 7 s (1 step) to 11 s (3 steps) on 16 vCPUs (AMD EPYC), summing to 46 s.", "r²SCAN single point with band energies, 3 runs (15 atoms, bands at 14 k-points): from 10 s (3×3×3 k-mesh) to 14 s (108 k-points) on 4 vCPUs (AMD EPYC), summing to 38 s.", "Together these used 15 vCPU-minutes."]}}